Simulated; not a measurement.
{"title": "GaCl₂* + H* → GaCl* + HCl(g), at two bonded surface atoms (Ga–H and N–GaCl₂) on GaN(10-10)", "sort": "elimination from an adsorbed fragment", "process": "epitaxy on GaN from the vapour, or its doping, pretreatment or contamination", "equation": "GaCl₂* + H* → GaCl* + HCl(g)", "surface": "GaN(10-10): the unreconstructed m-plane. It is clean but for the reacting site. The site is two bonded surface atoms (Ga and N), of which the first bears H and the second GaCl₂. In the equation, * marks a group on the surface.", "series": [{"series": "elimination from an adsorbed fragment, as the reaction changes (crystal: GaN; face: (10-10); cover of the other sites: none; site: two bonded surface atoms; group's atom: the anion)", "what_changes": "the reaction", "here": "GaCl₂* + H* → GaCl* + HCl(g), at two bonded surface atoms (Ga–H and N–GaCl₂)"}, {"series": "elimination from an adsorbed fragment, as the crystal changes (reaction: GaCl₂* + H* → GaCl* + HCl(g); face: (10-10); cover of the other sites: none; site: two bonded surface atoms; group's atom: the anion)", "what_changes": "the crystal", "here": "GaN, at two bonded surface atoms (Ga–H and N–GaCl₂)"}], "method": {"slab": "The slab has 6 atomic layers, and was built at the bulk's r²SCAN+rVV10 lattice constants. Its lowest two layers are held, as is the underside's ending of H. The top's reconstruction and cover were chosen, and weren't tested against others. For this record DFT relaxed all but the 48 held atoms of the slab's 116 (Ga₄₉N₄₈H₁₇Cl₂), in a periodic cell of 12.71 by 10.35 Å at 90° (1.32 nm²) that is 25 Å high.", "dft": "Plane-wave PAW DFT in our DFT code, with a cutoff of 510 eV (around which the plane waves fade out), a 2×2 mesh of k-points shifted from Γ by 0.5 and 0.5 of a step, Gaussian smearing of 0.02 eV and a dipole correction. Each gas is one molecule in a box, at the same cutoff. Structures were converged on r²SCAN+rVV10's own forces, to 0.03 eV/Å unless a doubt says otherwise, by our optimiser, in which a learned potential only chooses the next point. Each energy is then a single point with a search for lower electronic states, magnetic ones included. The values in HSE06-D3(BJ), rev-vdW-DF2, RPBE and ωB97M-V are such single points on r²SCAN+rVV10's structures, and not those methods' own minima or saddles. RPBE has no dispersion term, so can put a state that dispersion binds, as it does a large adsorbed molecule, far too high.", "search": "Paths were searched with the potential PET-MAD (PET-MAD-S 1.6, learned from r²SCAN without spin), with D3(BJ) added. From 2 choices of reacting atoms it relaxed 109 poses with the bonds half made, tried to climb from 20 of them to saddles, and drove the bonds from 10 other starts, and found 13 paths, repeats included. 4 of the lowest paths were then tried in DFT. The record gives one that runs downhill from the gas if there is one, and otherwise the lowest, preferring those without side reactions. Each saddle has a negative curvature in DFT, and was followed down on both sides. A lower path, or another reaction altogether, may exist.", "zero_point_terms": "They are harmonic, from the vibrations of 8 atoms at and around the reacting bonds, with all the others held. Each is for r²SCAN+rVV10's own states, and needn't suit a method whose value is between others."}, "known_errors": ["This sort of step hasn't been checked against measurements. Where 17 of our saddles' energies from the gas were set against experiments, mostly for small molecules on silicon and metals, r²SCAN+rVV10 was off by 0.38 eV on average (70% of their mean size), and too low in 16. On the same structures the error was 0.30 eV (55%) in rev-vdW-DF2, 0.28 eV (51%) in RPBE.", "In 94 random steps of this kind, a second search with two to four times the tries found a path more than 0.1 eV lower, or one with no barrier, in 6, where barriers averaged 1.0 eV. Six slower ones hadn't ended, and neither search can find a mechanism that wasn't among its routes.", "On our structures, mostly of non-metals, VASP's single points repeated 133 of r²SCAN+rVV10's barriers to 0.008 eV on average (1% of their mean size), and 159 reaction energies to 0.012 eV (1%). A finer k-mesh moved such values by under 0.01 eV on average (under 1%), and by 0.17 eV at most.", "Energies are electronic ones, extrapolated to no smearing, with no zero-point, thermal or entropy terms and no spin–orbit coupling. They hold for this slab and coverage, and the slab's size wasn't varied for this case."], "doubts": ["Some of these results are doubtful; see the notes after them."], "reacting_bonds": {"site_and_mechanism": "the group's Cl leaves with the other site's H", "bonds_to_form": ["Cl115–H113"], "bonds_to_break": ["Ga114–Cl115", "Ga2–H113"]}, "outcome": "One saddle was found on the path. After that the atoms had to be dragged into the product's bonding, and fell out of it when they were let go, so the path's end is no minimum. The path's end lies 0.91 eV above the saddle, so the whole step needs more than its barrier. The path's largest rise is from intermediate 1 to the products apart.", "values": [{"quantity": "barrier, for a part of the step", "definition": "The energy of the saddle less that of the surface before the step.", "eV": {"r²SCAN+rVV10": 0.67, "HSE06-D3(BJ)": 0.64, "rev-vdW-DF2": 0.68, "RPBE": 0.68, "ωB97M-V": 0.71}, "agreement": "The slab's 4 methods with dispersion span 0.07 eV, or 10% of r²SCAN+rVV10's value.", "zero_point_term_to_add_eV": {"r²SCAN+rVV10": -0.04}}, {"quantity": "largest rise", "definition": "Each method's own largest rise from one state to a later one, between the reactants and the products, among the states that it calculated. In r²SCAN+rVV10 it's from intermediate 1 to the products apart.", "eV": {"r²SCAN+rVV10": 2.03, "HSE06-D3(BJ)": 1.95, "rev-vdW-DF2": 1.56, "RPBE": 1.15, "ωB97M-V": 1.85}, "agreement": "The slab's 4 methods with dispersion span 0.47 eV, or 23% of r²SCAN+rVV10's value.", "zero_point_term_to_add_eV": {"r²SCAN+rVV10": -0.06}}, {"quantity": "reaction energy"}], "notes": ["Where two minima follow each other on the path, the saddle between them wasn't located. They can differ in conformation or in bonding.", "No rate is given, since the barrier or the vibrations that were calculated don't support one.", "HSE06-D3(BJ)'s values are less sure, since the program warned of the surface after the step (dispersion reference change)."], "states": {"about": "All of these are r²SCAN+rVV10's, unless a key names another method. An atom's number is its place in the cell, and a bonded neighbour is any atom within about 1.3 times the sum of the covalent radii, which at a saddle can be a mere contact. Energies count from the surface before the step, with any arriving gas far away. An imaginary wavenumber is from DFT's curvature along a direction that the optimiser's model gave, so its size is a lower limit. Stiff vibrations are the harmonic ones above 1300 cm⁻¹, of the atoms around the reacting bonds alone. A slab's gap and edges are those of the whole thin slab at its k-points, surface states and underside included, so they aren't the material's own. Those points omit Γ, so they can overstate even the slab's gap, and serve only to compare states. Where a molecule has no bound empty level, its LUMO is a state of its box. The dipole is the whole cell's, and is positive where its positive end is on top.", "in_order": [{"state": "the surface before the step", "is": "a minimum", "energy_eV": 0.0, "lengths_Å": {"Cl115–H113": 5.09, "Ga114–Cl115": 2.29, "Ga2–H113": 1.54}, "stiff_vibrations_per_cm": [2020], "bonded_neighbours_Å": {"Ga2": "H113 1.54, N22 1.96, N23 1.98, N6 1.99", "H113": "Ga2 1.54", "Ga114": "N6 1.95, N7 2.07, Cl116 2.13, Cl115 2.29", "Cl115": "Ga114 2.29, Ga10 2.50"}, "bader_charges_e": {"Ga2": 1.49, "H113": -0.36, "Ga114": 1.64, "Cl115": -0.61}, "gap_eV": {"r²SCAN+rVV10": 2.39, "HSE06-D3(BJ)": 3.25}, "band_edges_from_the_vacuum_eV": {"r²SCAN+rVV10": {"highest_filled": -6.03, "lowest_empty": -3.65}, "HSE06-D3(BJ)": {"highest_filled": -6.52, "lowest_empty": -3.27}}, "dipole_e_Å": -0.2}, {"state": "the path's start", "is": "a minimum", "energy_eV": 0.0, "lengths_Å": {"Cl115–H113": 5.1, "Ga114–Cl115": 2.29, "Ga2–H113": 1.54}}, {"state": "the saddle", "is": "a saddle", "energy_eV": 0.67, "lengths_Å": {"Cl115–H113": 3.79, "Ga114–Cl115": 2.32, "Ga2–H113": 2.05}, "angles_deg": {"Ga114–Cl115–H113": 17, "Ga2–H113–Cl115": 105}, "imaginary_wavenumber_per_cm": 228, "stiff_vibrations_per_cm": [1440], "bonded_neighbours_Å": {"Ga2": "N22 1.88, N23 1.90, N6 1.92", "H113": "Ga114 1.71", "Ga114": "H113 1.71, N6 1.89, Cl116 2.14, Cl115 2.32", "Cl115": "Ga114 2.32, Ga10 2.50"}, "bader_charges_e": {"Ga2": 1.61, "H113": -0.45, "Ga114": 1.56, "Cl115": -0.61}, "gap_eV": {"r²SCAN+rVV10": 2.49, "HSE06-D3(BJ)": 3.34}, "dipole_e_Å": -0.14, "other_bonds_since_the_reactants": "N7–Ga114 parted"}, {"state": "intermediate 1", "is": "a minimum", "energy_eV": -0.35, "lengths_Å": {"Cl115–H113": 3.03, "Ga114–Cl115": 2.34, "Ga2–H113": 3.99}, "stiff_vibrations_per_cm": [2090], "bonded_neighbours_Å": {"Ga2": "N23 1.90, N22 1.91, N6 1.94, Cl116 2.31", "H113": "Ga114 1.52", "Ga114": "H113 1.52, N6 1.87, Cl115 2.34, Cl116 2.51", "Cl115": "Ga114 2.34, Ga10 2.42"}, "bader_charges_e": {"Ga2": 1.67, "H113": -0.28, "Ga114": 1.45, "Cl115": -0.63}, "gap_eV": {"r²SCAN+rVV10": 2.53, "HSE06-D3(BJ)": 3.4}, "dipole_e_Å": 0.09, "other_bonds_since_the_reactants": "Ga2–Cl116 and H113–Ga114 formed, and N7–Ga114 parted"}, {"state": "the path's end", "is": "no minimum, but the point to which the atoms were dragged", "energy_eV": 1.58, "lengths_Å": {"Cl115–H113": 1.29, "Ga114–Cl115": 3.73, "Ga2–H113": 5.66}, "other_bonds_since_the_reactants": "Ga2–Cl116 formed, and N7–Ga114, Ga10–Cl115 and Ga114–Cl116 parted"}, {"state": "the surface after the step", "is": "a minimum", "bonded_neighbours_Å": {"Ga2": "N6 1.91, N23 1.93, N22 1.93, Cl116 2.25", "Ga114": "N6 2.00, Cl116 2.73"}, "bader_charges_e": {"Ga2": 1.68, "Ga114": 0.64}, "gap_eV": {"r²SCAN+rVV10": 2.52, "HSE06-D3(BJ)": 3.22}, "band_edges_from_the_vacuum_eV": {"r²SCAN+rVV10": {"highest_filled": -6.0, "lowest_empty": -3.49}, "HSE06-D3(BJ)": {"highest_filled": -6.31, "lowest_empty": -3.09}}, "dipole_e_Å": -0.05, "other_bonds_since_the_reactants": "Ga2–Cl116 formed, and N7–Ga114 and Ga114–Cl116 parted"}, {"state": "the leaving gas", "is": "a molecule of HCl", "lengths_Å": {"Cl115–H113": 1.28}, "stiff_vibrations_per_cm": [2971], "bonded_neighbours_Å": {"H113": "Cl115 1.28", "Cl115": "H113 1.28"}, "bader_charges_e": {"H113": 0.29, "Cl115": -0.29}, "homo_lumo_gap_eV": {"r²SCAN+rVV10": 7.77, "HSE06-D3(BJ)": 8.29}}]}, "structures": {"about": "Positions in Å of the reacting groups and the atoms that hold them, with the vacuum along +z. The slab is periodic in its plane, so two bonded atoms may be printed a cell apart. The minima and saddles are r²SCAN+rVV10's.", "the path's start": "Ga2 4.74 2.50 14.02; N6 4.91 4.48 13.93; N7 7.78 4.55 13.97; Ga10 4.82 7.85 13.78; N22 3.19 1.92 12.98; N23 6.32 1.92 12.98; H113 4.70 2.02 15.48; Ga114 6.23 4.82 15.32; Cl115 5.76 6.98 15.94; Cl116 6.68 3.70 17.07", "the saddle": "Ga2 4.72 2.61 13.77; N6 4.82 4.52 13.79; N7 7.94 4.51 13.85; Ga10 4.73 7.84 13.84; N22 3.16 1.89 12.99; N23 6.33 1.90 13.04; H113 4.22 2.97 15.72; Ga114 4.88 4.54 15.69; Cl115 4.23 6.74 16.03; Cl116 6.54 4.37 17.03", "the surface after the step": "Ga2 4.77 2.60 13.86; N6 4.76 4.51 13.88; N7 7.92 4.51 13.90; Ga10 4.77 7.90 13.64; N22 3.19 1.92 12.99; N23 6.34 1.92 12.99; Ga114 4.75 5.01 15.82; Cl116 4.76 2.30 16.09"}, "notes_on_the_results": {"doubts": ["As relaxed, the surface differs from the surface as it was built and described: it has gained 1 Ga–Cl bond and 1 N–Ga bond.", "As the surface before the step was relaxed, N7–Ga114 and Ga10–Cl115 formed, so it may differ from its description."]}, "run_times": ["relaxations with the learned potential PET-MAD and D3(BJ) (116 atoms): 64 s on 8 vCPUs (AMD EPYC).", "search for the step's paths with the learned potential PET-MAD and D3(BJ) (116 atoms): 2,396 s on 16 vCPUs (Intel Xeon).", "r²SCAN+rVV10 relaxation in our DFT code, with the learned potential PET-MAD choosing the steps, 3 runs (114 to 116 atoms): 143 to 340 s each on 16 vCPUs (AMD EPYC, Intel Xeon).", "r²SCAN+rVV10 single point in our DFT code, with a search for lower electronic states, 9 runs (114 to 116 atoms): 154 to 531 s each on 16 vCPUs (AMD EPYC, Intel Xeon).", "r²SCAN+rVV10 search for saddles and their ends in our DFT code, with the learned potential PET-MAD choosing the steps (116 atoms): 5,057 s on 16 vCPUs (AMD EPYC).", "r²SCAN+rVV10 relaxation of a molecule in our DFT code, with the learned potential PET-MAD choosing the steps (2 atoms): 75 s on 8 vCPUs (Intel Xeon).", "r²SCAN+rVV10 single point of a molecule in our DFT code, with a search for lower electronic states (2 atoms): 194 s on 8 vCPUs (Intel Xeon).", "rev-vdW-DF2 single point of a molecule in our DFT code, with a search for lower electronic states (2 atoms): 15 s on 8 vCPUs (AMD EPYC 9755).", "RPBE single point of a molecule in our DFT code, with a search for lower electronic states (2 atoms): 10 s on 8 vCPUs (AMD EPYC).", "HSE06-D3(BJ) single point of a molecule in our DFT code, with a search for lower electronic states (2 atoms): 13 s on 8 vCPUs (AMD EPYC).", "ωB97M-V single point of a molecule in our DFT code, with a search for lower electronic states (2 atoms): 44 s on 8 vCPUs (AMD EPYC).", "rev-vdW-DF2 single point in our DFT code, with a search for lower electronic states (116 atoms): 83 s on 16 vCPUs (AMD EPYC).", "RPBE single point in our DFT code, with a search for lower electronic states (116 atoms): 94 s on 16 vCPUs (AMD EPYC).", "HSE06-D3(BJ) single point in our DFT code, with a search for lower electronic states (116 atoms): 24 s on one H100.", "ωB97M-V single point in our DFT code, with a search for lower electronic states (116 atoms): 73 s on one H100.", "rev-vdW-DF2 single points on 3 structures in our DFT code, with a search for lower electronic states (116 atoms): 393 s on 16 vCPUs (Intel Xeon).", "RPBE single points on 3 structures in our DFT code, with a search for lower electronic states (116 atoms): 255 s on 16 vCPUs (AMD EPYC).", "HSE06-D3(BJ) single points on 3 structures in our DFT code, with a search for lower electronic states (116 atoms): 80 s on one H100.", "ωB97M-V single points on 3 structures in our DFT code, with a search for lower electronic states (116 atoms): 195 s on one H100.", "r²SCAN+rVV10 force constants by finite differences in our DFT code, 4 runs (114 to 116 atoms): 494 to 1,815 s each on 16 vCPUs (AMD EPYC, Intel Xeon).", "r²SCAN+rVV10 force constants by finite differences in our DFT code (2 atoms): 25 s on 8 vCPUs (AMD EPYC)."]}